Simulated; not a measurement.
{"formula": "TaSbO5", "space_group": "C2/c", "property": "band gap under pressure", "method": {"name": "r²SCAN, from cells of slightly less and more volume with the shape and atoms relaxed, at 0 K", "program": "dft", "known_error": "In our tests of r²SCAN on nine mostly stiff crystals without moments, the gap's dE/d ln V was on average 1.0 eV from the measured one and its dE/dP 7 meV per GPa, though a soft crystal's error per GPa can be many times that."}, "notes": ["The slopes leave out spin–orbit coupling, which can change them.", "The remaining notes are on the crystal's structure and ground state.", "In a wide-gap oxide of Ti, V, Nb, Ta, Mo or W, the gap in r²SCAN is typically 0 to 15% below the measured edge of absorption, by our tests."], "caution": "The crystal's structure or ground state is in some doubt; see the notes after the results.", "values": {"gap_slope_with_pressure_meV_per_GPa": 44.2, "gap_slope_with_log_volume_eV": -9.66, "least_direct_gap_slope_with_log_volume_eV": -8.54, "hydrostatic_bulk_modulus_GPa": 219}, "structure": {"cell": {"a": 8.423, "b": 6.19, "c": 7.207, "beta": 115}, "sites": [["Ta", "4e", 0, 0.4673, 0.25], ["Sb", "4a", 0, 0, 0], ["O", "4e", 0, 0.1252, 0.25], ["O", "8f", 0.0129, 0.313, 0.9568], ["O", "8f", 0.2483, 0.4683, 0.3666]], "relaxed_in": "r²SCAN", "starting_structure": "a calculated one from the Alexandria database"}, "ground_state": {"method": "r²SCAN", "program": "dft", "energy_above_hull_meV_per_atom": 13, "band_gap_eV": 3.27, "band_gap_with_spin_orbit_eV": 3.25, "magnetic_order": "none"}, "notes_on_the_results": {"notes": ["With 2% less and more volume (steps of 0.02 in ln V), and the shape and atoms relaxed, the pressure changes by +4.64 and −4.11 GPa, which is a bulk modulus of 219 GPa. Each 1% of volume changes a by 0.34%, b by 0.27% and c by 0.47%, and the angles too.", "The r²SCAN gap changes by +192 meV when squeezed and by −194 meV when stretched, so dE/d ln V is −9.66 eV and dE/dP is 44.2 meV per GPa.", "The least direct gap changes by +169 meV when squeezed and by −173 meV when stretched, so its dE/d ln V is −8.54 eV and its dE/dP is 39.0 meV per GPa.", "The remaining notes are on the crystal's structure and ground state.", "The crystal lies 13 meV per atom above another structure of this formula, one from our own calculations in space group Cc."]}, "run_times": {"this_property": ["r²SCAN relaxation in a fixed cell, 7 runs (14 atoms, 245 k-points): from 12 s (2 steps) to 18 s (5 steps) on 16 vCPUs (AMD EPYC), summing to 1.8 min.", "r²SCAN single point with band energies, 3 runs (14 atoms, 60 k-points, bands at 45 k-points): 11 to 18 s each on 4 vCPUs (AMD EPYC), summing to 45 s.", "Together these used 32 vCPU-minutes."]}}